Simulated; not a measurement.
{"formula": "Pa2N3F", "space_group": "C2/m", "property": "relaxed structure and formation energy", "method": {"name": "r²SCAN", "program": "dft", "known_error": "On compounds of Pa to Cm in our tests, with or without rVV10, it missed over 50 measured formation enthalpies by 0.07 to 0.08 eV per atom and 147 volumes by 2.2% on average. Its competing phases and elements may have used any of our builds. Put on one zero, their energies agreed within 0.13 meV per atom in nine of ten, but about one magnetic run in fifty ended in another state."}, "notes": ["A learned potential took the relaxation's first steps, and DFT finished it. No distortion of lower symmetry was looked for, except any that an order of spins or orbitals brings, so the crystal may be unstable against one.", "The values with spin–orbit coupling rest on a further run, with no atom moved. All the others leave it out. With Pa to Cm we haven't tested the coupling's effect on the formation energy against measurement, and it can differ much between functionals and between programs.", "The hull is built from a list of measured and predicted phases of these elements, in the same method. Most of those were relaxed by a learned potential and then loosely by DFT, which in a few left the potential's cell as it was.", "In our tests the cohesive energies of Th to Cm missed by up to 1 eV per atom.", "A label such as Pa1 counts that element's sites, in the structure's order.", "The formation energy is relative to tetragonal Pa, N₂ molecules and F₂ molecules.", "Our list of phases has no other structure of this formula, so none was compared.", "Few compounds of Pa have been made, so a missing competing phase is likelier than usual.", "Protactinium has no stable isotope, so this crystal is radioactive.", "The gap in r²SCAN is typically 20 to 30% too narrow, by our tests."], "structure": {"cell": {"a": 12.871, "b": 3.852, "c": 6.7, "beta": 100.14}, "sites": [["Pa", "4i", 0.1276, 0, 0.3926], ["Pa", "4i", 0.3617, 0, 0.1385], ["N", "4i", 0.0662, 0, 0.6887], ["N", "4i", 0.1874, 0, 0.0765], ["N", "4i", 0.3152, 0, 0.4538], ["F", "4i", 0.4445, 0, 0.8249]], "relaxed_in": "r²SCAN", "before_relaxation": {"source": "a guess, made by putting other elements into another crystal's structure, and relaxing or resizing it with learned potentials", "space_group": "C2/m", "cell": {"a": 12.866, "b": 3.852, "c": 6.7, "beta": 100.12}, "sites": [["Pa", "4i", 0.1276, 0, 0.3922], ["Pa", "4i", 0.3617, 0, 0.1391], ["N", "4i", 0.0664, 0, 0.6888], ["N", "4i", 0.1877, 0, 0.0774], ["N", "4i", 0.3151, 0, 0.4542], ["F", "4i", 0.4445, 0, 0.8251]]}}, "values": {"formation_energy_eV_per_atom": -2.493, "energy_above_hull_meV_per_atom": 0, "cohesive_energy_eV_per_atom": 7.16, "band_gap_eV": 2.04, "gap_is_direct": false, "least_direct_gap_eV": 2.1, "density_g_per_cm3": 10.63, "volume_Å3_per_atom": 13.62, "magnetic_order": "none", "formation_energy_with_spin_orbit_eV_per_atom": -2.513, "band_gap_with_spin_orbit_eV": 1.95, "least_direct_gap_with_spin_orbit_eV": 2.01, "dimensions_of_bonding": 3, "is_polar": false, "nearest_neighbours_Å": {"Pa–N": 2.21, "Pa–F": 2.46}, "neighbours": {"Pa1": "6 N at 2.25 to 2.46 Å and 2 F at 2.49 Å [PaN₆F₂ cube]", "Pa2": "6 N at 2.21 to 2.42 Å and 2 F at 2.46 and 2.52 Å [PaN₆F₂ cube]", "N1": "4 Pa (1 at 2.26, 2 at 2.35 and 1 at 2.46 Å)", "N2": "4 Pa (1 at 2.21, 1 at 2.38 and 2 at 2.42 Å)", "N3": "4 Pa (2 at 2.25, 1 at 2.29 and 1 at 2.38 Å)", "F": "4 Pa (1 at 2.46, 2 at 2.49 and 1 at 2.52 Å)"}, "shortest_distances_of_other_pairs_Å": {"Pa–Pa": 3.67}, "lowest_mixture_of_other_formulas": [{"formula": "Pa7N12", "space_group": "R-3", "share_of_atoms": 0.792, "formation_energy_eV_per_atom": -1.9, "structure_is_by_analogy": true}, {"formula": "PaF4", "space_group": "P2_1/c", "share_of_atoms": 0.208, "formation_energy_eV_per_atom": -4.138, "structure_is_by_analogy": true}], "energy_above_that_mixture_meV_per_atom": -127}, "notes_on_the_results": {"notes": ["Through its 6 N and 2 F, each Pa shares edges with 12 Pa.", "The relaxed crystal is itself among the listed phases, one built by analogy with a form of Pa₂N₃H.", "No moments survive from a start with parallel spins.", "The band gap is indirect, from a point near k = (1, 0.32, 0) to the zone-boundary point k = (0.5, 0.5, −0.5). The least direct gap lies at a point near k = (1, 0.31, 0). Here k is in the reciprocal axes of the conventional cell."]}, "run_times": {"relaxation_and_ground_state": ["The learned potential PET-MAD, first guess at the structure, which DFT may not use (12 atoms): 12 s on 4 vCPUs (AMD EPYC).", "r²SCAN single point, 3 runs (12 atoms): from 7 s (36 k-points) to 16 s (240 k-points) on 4 vCPUs (AMD EPYC), summing to 39 s.", "r²SCAN relaxation (12 atoms, 72 k-points, 7 steps): 10 s on 16 vCPUs (AMD EPYC).", "r²SCAN single point with band energies (12 atoms, 72 k-points, bands at 113 k-points): 7 s on 16 vCPUs (AMD EPYC).", "r²SCAN single point with band energies, 2 runs (12 atoms, 72 k-points): 9 s (bands at 48 k-points) and 11 s (bands at 17 k-points) on 4 vCPUs (AMD EPYC).", "r²SCAN+SOC single point with band energies (12 atoms, 36 k-points, bands at 13 k-points): 8 s on 16 vCPUs (AMD EPYC).", "Together these used 11 vCPU-minutes."]}}